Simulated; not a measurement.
{"formula": "Sr2IF3", "space_group": "C2/m", "property": "refractive index and optical absorption", "method": {"name": "r²SCAN by independent particles, moved to HSE06's gap, without excitons, local fields, phonons or spin–orbit coupling", "program": "dft", "known_error": "In our tests on 54 crystals with direct gaps over 1.2 eV, it missed the refractive index measured below the gap by 3% on average, while Abbe numbers were about a quarter too high, and absorption near the edge was often only half the measured."}, "notes": ["If p, d or f levels of I form a band edge, spin–orbit coupling mixes them, which can shrink the spread between polarisations.", "The onsets rest on HSE06's gap, which is too narrow in such halides, and leave out excitons, which lower a real edge and so take back part of that error. In our tests on five, that gap lay from 1.5 eV under the measured edge of absorption to 0.3 above it.", "The remaining notes are on the crystal's structure and ground state.", "The gap of a halide in r²SCAN is typically 25 to 35% too narrow, by our tests.", "With spin–orbit coupling a gap in r²SCAN is usually too narrow, so it needn't be nearer the real one than the gap without."], "caution": "Some of these results are doubtful; see the notes after them.", "structure": {"cell": {"a": 14.877, "b": 4.155, "c": 9.273, "beta": 112.56}, "sites": [["Sr", "4i", 0.0135, 0, 0.2301], ["Sr", "4i", 0.3325, 0, 0.3971], ["I", "4i", 0.3556, 0, 0.928], ["F", "4i", 0.1151, 0, 0.6813], ["F", "4i", 0.1767, 0, 0.4346], ["F", "4i", 0.4763, 0, 0.6387]], "relaxed_in": "r²SCAN", "starting_structure": "a calculated one from the Alexandria database"}, "values": {"refractive_index_at_long_wavelengths": 1.72, "electronic_permittivity": 2.95, "refractive_index_at_589_nm": 1.75, "refractive_index_at_589_nm_by_polarisation": {"at 12° from c": 1.72, "at 35° from a": 1.75, "along b": 1.77}, "birefringence_at_long_wavelengths": 0.045, "birefringence_at_589_nm": 0.052, "abbe_number": 34, "onset_of_direct_absorption_at_1_per_μm_eV": 5.36, "onset_above_band_gap_eV": 0.21, "onset_of_direct_absorption_at_10_per_μm_eV": 5.77, "direct_absorption_at_589_nm_per_μm": 0, "efficiency_of_an_ideal_solar_cell_0.5_μm_thick_by_direct_absorption_percent": 0.0}, "ground_state": {"method": "r²SCAN", "program": "dft", "energy_above_hull_meV_per_atom": 57, "magnetic_order": "none"}, "notes_on_the_results": {"notes": ["Every transition is moved up by 0.42 eV, which makes the least direct gap 5.29 eV, as in HSE06. The band gap in HSE06 is 5.15 eV, and without phonons nothing is absorbed between the two.", "The transition across r²SCAN's least direct gap, at Γ, is allowed: its Kane energy 2|p|²/m is 2.01 eV, as a mean over polarisations. Another strong transition lies only 0.09 eV higher, and isn't counted.", "Some polarisation reaches 1 per μm at 5.30 eV, and at 6.18 eV all of them do, a spread of 0.87 eV. The first polarisation lies at 7° from a and the last at 12° from c, 86° apart.", "Up to 12 eV, the mean ε₂, smoothed by 0.1 eV, has a peak of 6.0 at 7.8 eV.", "Spin–orbit coupling, which is left out, narrows the least direct gap by 0.33 eV, and may move the onsets by as much."]}, "run_times": {"this_property": ["HSE06 single point with band energies (12 atoms, 24 k-points, bands at 6 k-points): 12 s on 16 vCPUs (AMD EPYC).", "r²SCAN single point with independent-particle optics (12 atoms, 60 k-points, 128 bands, k·p interpolation between the k-points): 38 s on 4 vCPUs (AMD EPYC).", "r²SCAN single point with independent-particle optics (12 atoms, 60 k-points, 1 k-point for the optics, 50 empty bands): 13 s on 4 vCPUs (AMD EPYC).", "Together these used 6.6 vCPU-minutes."]}}